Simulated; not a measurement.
{"formula": "Sr3Pt2Sn4", "space_group": "C2/m", "property": "Mössbauer parameters", "of": {"nucleus": "119Sn"}, "method": {"name": "r²SCAN", "program": "dft", "known_error": "In our tests its isomer shifts missed 27 measured ones by 0.12 mm/s on average, and its splittings were typically a quarter off, and too large for tin(II)."}, "notes": ["The parameters are for atoms at rest. Velocities are for the γ ray of 23.87 keV. The splitting has the sign of eQVzz, for the excited level's tabulated quadrupole moment Q of −132 mb (Stone, IAEA, INDC(NDS)-0833, 2021). A site's number counts its element's sites in the structure's order.", "The isomer shift is against CaSnO₃ or SnO₂, from the density at the nucleus by a straight line that is fitted to the measured shifts of 27 sites. How well it ranks similar crystals hasn't been tested.", "Spin–orbit coupling is left out, which can move the gradients at and beside Pt and Sn. In our tests it moved some heavy elements' by next to nothing, and Bi's in Bi₂Se₃ by over half.", "Where the asymmetry is near 1, the signs and Vzz's axis say little."], "values": {"sites": {"Sn1": {"isomer_shift_mm_per_s": 1.96, "quadrupole_splitting_mm_per_s": 1.4, "Vzz_1e21_V_per_m2": -16.3, "asymmetry": 0.49, "Vzz_axis": "along b"}, "Sn2": {"isomer_shift_mm_per_s": 2.07, "quadrupole_splitting_mm_per_s": -1.33, "Vzz_1e21_V_per_m2": 14.5, "asymmetry": 0.83, "Vzz_axis": "along b"}}, "mean_isomer_shift_mm_per_s": 2.01}, "structure": {"cell": {"a": 11.601, "b": 4.797, "c": 9.38, "beta": 106.52}, "sites": [["Sr", "2a", 0, 0, 0], ["Sr", "4i", 0.3839, 0, 0.3109], ["Pt", "4i", 0.3299, 0, 0.668], ["Sn", "4i", 0.1233, 0, 0.4245], ["Sn", "4i", 0.2831, 0, 0.9257]], "relaxed_in": "r²SCAN", "starting_structure": "a calculated one from the Alexandria database"}, "ground_state": {"method": "r²SCAN", "program": "dft", "energy_above_hull_meV_per_atom": 25, "magnetic_order": "none"}, "notes_on_the_results": {"notes": ["By Löwdin's projections, Sn1's valence shell holds 1.41 s and 2.76 p electrons, of which the p orbital along the axis of Vzz holds 1.01 electrons, and the two across it 0.88 each on average; Sn2's valence shell holds 1.36 s and 2.87 p electrons, of which the p orbital along the axis of Vzz holds 0.82 electrons, and the two across it 1.03 each on average. These counts move charge from anions to cations, so they compare only between sites with like neighbours, and to about 0.03 electron. In our tests such counts followed large changes of a gradient, but not always those of about 10%. In a few test crystals an s electron was worth about +3.6 mm/s of shift, and a p electron −0.4."]}, "run_times": {"this_property": ["r²SCAN single point with electric field gradients, 2 runs (9 atoms): 16 s (768 k-points) and 38 s (1,680 k-points) on 16 vCPUs (AMD EPYC).", "r²SCAN single point (9 atoms, 450 k-points): 15 s on 16 vCPUs (AMD EPYC).", "Together these used 18 vCPU-minutes."]}}